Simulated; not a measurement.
{"formula": "NaPrTe2", "space_group": "Fd-3m", "property": "large polarons", "method": {"name": "r²SCAN+rVV10, by Fröhlich's model and Feynman's solution of it, from the band masses, the Born charges and the vibrations at Γ, with the response to a field in r²SCAN", "program": "our DFT code", "known_error": "In our tests on six simple semiconductors and halides, the electrons' coupling lay within 20% of the value that follows from measurements in five (listed by Devreese, arXiv:cond-mat/0004497) and was half of it in CuCl (whose measured phonon we took from memory), and holes, edges of d or f bands and compounds of Pb, Bi or Po weren't tested; none of those tests used our PAW files with 4f in the core."}, "notes": ["Spin–orbit coupling is left out. Where an edge is made of the levels of Te, other than s levels, it can change that carrier's mass severalfold, and the other values change with the mass.", "With 4f held in the core, the band edges are those of the other electrons, and the real crystal may have a 4f level between them.", "Masses are in electron masses, at the polar phonons' energy from each band edge, and α is the Fröhlich coupling. The model leaves out short-range forces, which can trap a carrier whatever its α.", "The remaining notes are on the crystal's structure and ground state.", "Pr is calculated as trivalent, with its 4f electrons held in the core, so their moment and levels are left out. Its PAW file is pslibrary's, regenerated with an added f projector that was set by agreement with VASP.", "The gap in r²SCAN+rVV10 is typically 20 to 30% too narrow, by our tests.", "With spin–orbit coupling a gap in r²SCAN+rVV10 is usually too narrow, so it needn't be nearer the real one than the gap without.", "The ground state's values with spin–orbit coupling are our DFT code's without it, plus the changes that VASP finds in r²SCAN, since our DFT code can't add it with our PAW files that hold 4f electrons in the core."], "caution": "Some of these results are doubtful; see the notes after them.", "structure": {"origin_choice": 2, "cell": {"a": 12.869}, "sites": [["Na", "16c", 0, 0, 0], ["Pr", "16d", 0.5, 0.5, 0.5], ["Te", "32e", 0.2516, 0.2516, 0.2516]], "relaxed_in": "r²SCAN+rVV10", "starting_structure": "a measured one from the Crystallography Open Database"}, "values": {"electron_frohlich_coupling": 1.27, "electron_polaron_binding_meV": 27, "electron_polaron_mass_m_e": 0.49, "hole_frohlich_coupling": 1.71, "hole_polaron_binding_meV": 37, "hole_polaron_mass_m_e": 1.1, "mean_longitudinal_polar_phonon_meV": 21}, "ground_state": {"method": "r²SCAN+rVV10", "program": "our DFT code", "energy_above_hull_meV_per_atom": 0, "magnetic_order_without_4f_moments": "none"}, "notes_on_the_results": {"notes": ["ε∞ is 6.92 and ε₀ is 15.6, and 1/ε∞ − 1/ε₀, as a mean over directions, is 0.0804. The longitudinal polar modes that screen most lie at about 21 meV.", "Electrons, at Γ: the conductivity mass is 0.39, and α uses ⟨√m⟩² = 0.39, over 2 bands. Summed over the polar modes, α is 1.27, and with a mean phonon of 21 meV the length √(ħ/2mω) is 21.7 Å. The polaron is bound by 27.2 meV, and its mass is 0.49.", "Holes, at Γ: the conductivity mass is 0.80, and α uses ⟨√m⟩² = 0.69, over 3 bands. Summed over the polar modes, α is 1.71, and with a mean phonon of 21 meV the length √(ħ/2mω) is 16.2 Å. The polaron is bound by 36.7 meV, and its mass is 1.1. The bands' mixing, which is left out, would make the polaron heavier. By direction and band, the masses run from about 0.18 to 1.8 or more, so one mass stands for them only roughly.", "With so narrow a calculated gap, ε∞ and a light band's mass can be far off, and the polarons' values with them.", "The remaining notes are on the crystal's structure and ground state.", "The ground state's band edges weren't searched for again with spin–orbit coupling, so its gap with that may be too wide."]}, "run_times": {"this_property": ["Our DFT code, r²SCAN+rVV10 finite-difference Γ-point phonons with their ground state (16 atoms, 4×4×4 k-mesh): 8.7 min on 16 vCPUs (AMD EPYC).", "Our DFT code, r²SCAN DFPT permittivity and Born charges with their ground state (16 atoms, 4×4×4 k-mesh, 6×6×6 k-mesh for the field's response in a reduced basis): 5.9 min on 16 vCPUs (AMD EPYC).", "Our DFT code, r²SCAN+rVV10 single point with band energies (16 atoms, 16 k-points, bands at 49 k-points): 14 s on 16 vCPUs (AMD EPYC).", "Together these used 4.0 vCPU-hours."]}}